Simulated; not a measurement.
{"formula": "SrIrSn", "space_group": "C2/m", "property": "Mössbauer parameters", "of": {"nucleus": "193Ir"}, "method": {"name": "r²SCAN", "program": "dft", "known_error": "These runs use's own PAW data, which differ from the ground state's."}, "notes": ["Spin–orbit coupling is left out, which can move the gradients at and beside Ir and Sn. In our tests it moved some heavy elements' by next to nothing, and Bi's in Bi₂Se₃ by over half.", "The line was fitted to shifts from −2.26 to +0.26 mm/s, so one outside that range may be further off."], "structure": {"cell": {"a": 12.333, "b": 4.546, "c": 5.759, "beta": 100.92}, "sites": [["Sr", "4i", 0.1222, 0, 0.3323], ["Ir", "4i", 0.2059, 0, 0.8889], ["Sn", "4i", 0.405, 0, 0.174]], "relaxed_in": "r²SCAN", "starting_structure": "a calculated one from the Alexandria database"}, "values": {"sites": {"Ir": {"isomer_shift_mm_per_s": 0.27, "quadrupole_splitting_mm_per_s": 4.09, "Vzz_1e21_V_per_m2": 26.3, "asymmetry": 0.24, "Vzz_axis": "towards a neighbouring Sr"}}}, "ground_state": {"method": "r²SCAN", "program": "dft", "energy_above_hull_meV_per_atom": 40, "magnetic_order": "none"}, "notes_on_the_results": {"notes": ["The parameters are for atoms at rest. Velocities are for the γ ray of 73 keV. The splitting has the sign of eQVzz, for the ground level's tabulated quadrupole moment Q of +751 mb (Stone, IAEA, INDC(NDS)-0833, 2021).", "By Löwdin's projections in the DFT code, Ir's d orbitals hold 8.19 electrons, and dxy + dx²−y² − (dxz + dyz)/2 − dz² is −0.30, with z along the axis of Vzz. These counts move charge from anions to cations, so they compare only between sites with like neighbours, and to about 0.03 electron. A positive imbalance makes Vzz more positive, but uneven p orbitals, which aren't counted, often outweigh it.", "The isomer shift is against Ir metal, from the density at the nucleus by a straight line that is fitted to the measured shifts of 7 sites. So few sites make the known error itself unsure, and five of them are complex ions, which we calculated in salts of our own choice."]}, "run_times": {"this_property": ["r²SCAN single point with electric field gradients (6 atoms, 2,592 k-points): 66 s on 16 vCPUs (Intel Xeon).", "r²SCAN single point with electric field gradients on a coarser k-mesh as a check (6 atoms, 1,200 k-points): 1.7 min on 4 vCPUs (Intel Xeon).", "r²SCAN single point (6 atoms, 576 k-points): 36 s on 4 vCPUs (AMD EPYC).", "Together these used 27 vCPU-minutes."]}}